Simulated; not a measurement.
{"formula": "Ca2Mg3Au9", "space_group": "C222", "property": "optical response and colour of a metal", "method": {"name": "r²SCAN", "program": "dft", "known_error": "In our tests on 21 metals, its reflectance near 633 nm missed the measured one by 4 percentage points in the median, but by 19 to 28 in copper, TiN and AuAl₂, and in an earlier test by 38 in VN."}, "notes": ["The spectrum is that of independent particles, without local fields or spin–orbit coupling. The free electrons' damping isn't calculated, but taken as 0.1 eV. The transitions between bands are smeared by 0.1 eV, and their lifetimes, which would smooth peaks and dips, are left out.", "A reflectance is a flat surface's at normal incidence, and the colour is that of its mirror reflection in daylight. They and ε are means over polarisations. The film is free-standing and has that mean ε, and the sunlight is AM1.5G. The sphere is far smaller than the wavelength, and a value for a range is a mean over photon energy. The dip is the lowest clear local minimum from 390 to 750 nm, and its place is only rough.", "r²SCAN puts the filled d bands of Au too high, so any transitions from them begin too low, in a true metal by some tenths of an eV.", "The lowest plasmon is taken as the first energy at which ε₁ rises through zero with an ε₂ under 2, or under 5 if that zero is sharp."], "values": {"unscreened_plasma_energy_of_free_electrons_eV": 5.0, "least_unscreened_plasma_energy_over_polarisations_eV": 4.77, "polarisation_of_plasmon_and_onset": "none, as they are those of the mean ε", "lowest_plasmon_eV": null, "interband_onset_eV": null, "reflectance_percent": {"450 nm": 63, "550 nm": 71, "633 nm": 66, "650 nm": 66}, "permittivity_at_633_nm": {"ε1": -11, "ε2": 19}, "dip_in_reflectance": {"wavelength_nm": 650, "reflectance_percent": 66}, "interband_ε2": {"0.5 eV": 56, "0.75 eV": 35, "1 eV": 36, "1.25 eV": 32, "1.5 eV": 27, "2 eV": 19, "3 eV": 6.4, "5 eV": 4.8}, "plasmonic_quality_−ε1/ε2_at_633_nm": 0.55, "colour_CIELAB": {"L*": 87, "a*": -4, "b*": 5, "C*": 7}, "sunlight_absorbed_by_an_opaque_piece_percent": 31, "daylight_through_a_10_nm_film_percent": 26, "width_of_hyperbolic_range_eV": 0.0, "absorption_of_a_small_sphere_in_water_um2_per_um3": {"400 to 700 nm": 23, "700 to 1350 nm": 4.3}, "mean_interband_ε2_from_800_to_2500_nm": 35}, "structure": {"cell": {"a": 5.486, "b": 9.955, "c": 9.975}, "sites": [["Ca", "4k", 0.25, 0.25, 0.746], ["Mg", "2a", 0, 0, 0], ["Mg", "2b", 0, 0.5, 0], ["Mg", "2c", 0.5, 0, 0.5], ["Au", "2d", 0, 0, 0.5], ["Au", "4k", 0.25, 0.25, 0.0457], ["Au", "4k", 0.25, 0.25, 0.4455], ["Au", "8l", 0.2484, 0.45, 0.2444]], "relaxed_in": "r²SCAN", "starting_structure": "a calculated one, made by putting other elements into a structure from the Materials Project or the Crystallography Open Database and relaxing it with the learned potential PET-OMat"}, "ground_state": {"method": "r²SCAN", "program": "dft", "energy_above_hull_meV_per_atom": 0, "magnetic_order": "none"}, "notes_on_the_results": {"notes": ["The free electrons' plasma energy is 5.00 eV (5.3 along a, 5.0 along b and 4.8 along c). The mean ε₁ first rises through zero at 8.16 eV, but with an ε₂ of 2.0 that is too damped to count as a plasmon. With such a loss a zero counts only if its width is under a fifth of its energy, and this one's width is 7.01 eV. The mean ε has no plasmon up to 22 eV.", "The mean ε₂ of the transitions between bands is already over 1 at 0.3 eV, the lowest energy that is looked at, so no onset is given.", "At 633 nm, depending on the polarisation, it reflects 63% along a, 67% along b and 68% along c, a contrast of 6 points by the unrounded values.", "The absorption of a small sphere of it in water has no strong, clear peak between 0.5 and 5 eV, but rises to 97 μm² per μm³ by 5 eV. The sphere's plasmon needs ε₁ near −3.5 and a small ε₂."]}, "run_times": {"this_property": ["r²SCAN single point with independent-particle optics (14 atoms, 256 k-points, 201 bands, k·p interpolation between the k-points): 4.9 min on 4 vCPUs (AMD EPYC)."]}}